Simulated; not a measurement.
{"formula": "Y5InGe2", "space_group": "I4/mcm", "property": "Bader charges", "method": {"name": "r²SCAN, with Bader's analysis of the density", "program": "our DFT code", "known_error": "In our tests on over 100 crystals, our DFT code's and VASP's mean charges of an element differed by 0.01 e in the median, and by about 0.3 e at most, in perchlorates, where our DFT code's match a calculation with all the electrons."}, "notes": ["Sites are numbered by element in the order of the structure's list, and are given only where an element's atoms differ by 0.05 e or more.", "A Bader charge is not an oxidation state: in a salt it's usually smaller, and in an alloy it also counts how the atoms share the space.", "Our own script averages the atoms' charges, and gives any maximum of the density on a bond between two like atoms of a non-metal or metalloid to those atoms.", "Electrons between the atoms, as in an electride, count as an atom's unless the density has a maximum there."], "caution": "The crystal's structure or ground state is in some doubt; see the notes after the results.", "structure": {"cell": {"a": 7.865, "c": 13.796}, "sites": [["Y", "4c", 0, 0, 0], ["Y", "16l", 0.1587, 0.6587, 0.1398], ["In", "4a", 0, 0, 0.25], ["Ge", "8h", 0.3537, 0.8537, 0]], "relaxed_in": "r²SCAN", "starting_structure": "a calculated one from the Alexandria database"}, "values": {"mean_charges_e": {"Y": 1.42, "In": -2.56, "Ge": -2.19}, "charges_of_unlike_sites_e": {"Y1": 1.5, "Y2": 1.4}, "mean_basin_volumes_Å3": {"Y": 19.5, "In": 47.2, "Ge": 33.2}, "electrons_outside_the_atoms_per_formula_unit": 0.18}, "ground_state": {"method": "r²SCAN", "program": "our DFT code", "energy_above_hull_meV_per_atom": 9, "magnetic_order": "ferromagnetic", "kind_of_order_is_decided_in_this_method": false}, "notes_on_the_results": {"notes": ["The density has maxima away from the nuclei, whose 0.18 electrons per formula unit belong to no atom.", "The remaining notes are on the crystal's structure and ground state.", "The magnetic order is undecided, since a rougher run with opposed spins, which are slight within the atomic spheres, ended near or below parallel spins and wasn't followed up. DFT often gives a metal weak moments that the real one lacks, so this one's may not be real."]}, "run_times": {"this_property": ["Our DFT code, r²SCAN single point with Bader charges (16 atoms, 200 k-points, spin-polarised): 44 s on 16 vCPUs (AMD EPYC)."]}}